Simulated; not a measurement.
{"formula": "Th2AmO6", "space_group": "P-3m1", "property": "Bader charges", "method": {"name": "r²SCAN, with Bader's analysis of the density", "program": "our DFT code", "known_error": "In our tests on over 100 crystals, our DFT code's and VASP's mean charges of an element differed by 0.01 e in the median, and by about 0.3 e at most, in perchlorates, where our DFT code's match a calculation with all the electrons."}, "notes": ["Sites are numbered by element in the order of the structure's list, and are given only where an element's atoms differ by 0.05 e or more.", "A Bader charge is not an oxidation state: in a salt it's usually smaller, and in an alloy it also counts how the atoms share the space.", "Our own script averages the atoms' charges, and gives any maximum of the density on a bond between two like atoms of a non-metal or metalloid to those atoms.", "The values leave out spin–orbit coupling.", "The remaining notes are on the crystal's structure and ground state.", "Nearly all the compounds of Am from which the hull is built are copies of like elements' compounds, so a missing competing phase is likelier than usual.", "A partly filled 5f shell has several states in r²SCAN, and a calculation can end in one that is up to 0.1 eV per atom above the lowest, with another gap and another ranking of the magnetic orders. In our tests against measurement, r²SCAN bound trivalent americium too weakly, by about 0.8 eV for each Am atom, and tetravalent by 0.4. So it can make americium divalent where it really isn't.", "r²SCAN puts the filled 5f levels of americium too high and the empty ones too low, so the real gap may be much wider than r²SCAN's, as it was by 1.5 to 2 eV in our tests of three dioxides.", "r²SCAN can choose the wrong magnetic order, or give one to a crystal that really has none."], "caution": "The crystal's structure or ground state is in some doubt; see the notes after the results.", "structure": {"cell": {"a": 3.939, "c": 9.464}, "sites": [["Th", "2d", "1/3", "2/3", 0.3273], ["Am", "1a", 0, 0, 0], ["O", "2c", 0, 0, 0.2408], ["O", "2d", "1/3", "2/3", 0.0767], ["O", "2d", "1/3", "2/3", 0.5867]], "relaxed_in": "r²SCAN", "starting_structure": "a guess, made by putting other elements into another crystal's structure, with its cell estimated from like compounds, by learned potentials and a fit to DFT's volumes"}, "values": {"mean_charges_e": {"Th": 2.77, "Am": 2.41, "O": -1.33}, "charges_of_unlike_sites_e": {"O1": -1.33, "O2": -1.27, "O3": -1.39}, "mean_basin_volumes_Å3": {"Th": 17.0, "Am": 15.3, "O": 13.0}}, "ground_state": {"method": "r²SCAN", "program": "our DFT code", "energy_above_hull_meV_per_atom": 28, "magnetic_order": "antiferromagnetic"}, "notes_on_the_results": {"notes": ["The remaining notes are on the crystal's structure and ground state.", "The ground state's moments on americium are the spins alone, without the orbital moments that spin–orbit coupling brings. The real moments on americium, and their order, may be quite different, or they may vanish.", "Against the structure on which the magnetic orders were first compared, the lowest one's relaxation strains the crystal by up to 2.1%."]}, "run_times": {"this_property": ["Our DFT code, r²SCAN single point with Bader charges (18 atoms, 144 k-points, spin-polarised): 13 s on 16 vCPUs (AMD EPYC)."]}}